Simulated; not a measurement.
{"formula": "ZnWO4", "space_group": "C2/c", "property": "orbital make-up of the electronic states", "method": {"name": "r²SCAN+rVV10, with Löwdin's projections of the states", "program": "our DFT code", "known_error": "In our tests on 61 crystals, our DFT code and VASP agreed within 0.05 eV on a centre and 1 point on a share nine times in ten, but another choice of orbitals often changes a share by 10 to 60% of itself, and typically moves a centre by 0.1 eV, or by 0.3 for an early metal's d and 0.7 for a metal's p."}, "notes": ["Our DFT code projects the states on free atoms' orbitals, made orthogonal by Löwdin's method, and our own script averages over energy, so counts and shares are approximate.", "A shell's centre is the mean energy of the middle 80% of its filled states, over all its element's atoms, and its marks are the means around their 10% and 90% points. Its count includes its share of the bonds, so a formally empty shell has one too.", "What a shell has below the lowest energy that is counted, as in the 2s bands of N, O and F, is left out, so its count can be short.", "In our tests against measurement (in arXiv:1505.05245 and arXiv:2007.11150), r²SCAN put the d states of Zn and Cd 1.6 to 3.2 eV too high.", "Energies are from the valence-band top, and states are counted down to −12 eV, or −17 for Zn 3d. A shell may have gaps between its marks, so its centre is a mean and needn't be a level. Weight in a distant band can pull a mark far out, and the centre too.", "The shares of the highest filled and the lowest empty state are means over any states that are degenerate with them. Those within 0.3 eV can differ, since a flatter band nearby can outweigh that state.", "The rest of the states lies in shells that aren't named, such as most elements' outer s, or in no orbital, as between the atoms. Most metals' empty p shells aren't projected on, so their neighbours' counts and shares take in part of that weight.", "These states are calculated without spin–orbit coupling, which would split W 5d.", "The remaining notes are on the crystal's structure and ground state.", "In a wide-gap oxide of Ti, V, Nb, Ta, Mo or W, the gap in r²SCAN+rVV10 is typically 0 to 15% below the measured edge of absorption, by our tests."], "caution": "The crystal's structure or ground state is in some doubt; see the notes after the results.", "structure": {"cell": {"a": 6.424, "b": 12.383, "c": 4.757, "beta": 131.7}, "sites": [["Zn", "4e", 0, 0.119, 0.25], ["W", "4e", 0, 0.5914, 0.25], ["O", "8f", 0.2251, 0.4551, 0.2557], ["O", "8f", 0.2282, 0.3222, 0.7672]], "relaxed_in": "r²SCAN+rVV10", "starting_structure": "a calculated one from the Alexandria database"}, "values": {"filled_shells": {"Zn 3d": {"electrons_per_atom": 9.9, "centre_eV": -4.26, "lower_mark_eV": -5.5, "upper_mark_eV": -2.1}, "W 5d": {"electrons_per_atom": 3.1, "centre_eV": -4.27, "lower_mark_eV": -6.0, "upper_mark_eV": -2.2}, "O 2p": {"electrons_per_atom": 4.9, "centre_eV": -2.73, "lower_mark_eV": -5.6, "upper_mark_eV": -0.6}}, "shares_within_0.3_eV_of_the_valence_band_top_percent": {"O 2p": 84, "Zn 3d": 14, "W 5d": 1, "the rest": 2}, "shares_within_0.3_eV_of_the_conduction_band_bottom_percent": {"W 5d": 60, "O 2p": 23, "the rest": 16}, "shares_of_the_highest_filled_state_percent": {"O 2p": 82, "Zn 3d": 17, "the rest": 1}, "shares_of_the_lowest_empty_state_percent": {"W 5d": 59, "O 2p": 26, "the rest": 14}}, "ground_state": {"method": "r²SCAN+rVV10", "program": "our DFT code", "energy_above_hull_meV_per_atom": 67, "magnetic_order": "none"}, "notes_on_the_results": {"notes": ["The remaining notes are on the crystal's structure and ground state.", "The crystal lies 67 meV per atom above another structure of this formula, a measured one (COD 1520641) in space group P2/c."]}, "run_times": {"this_property": ["Our DFT code, r²SCAN+rVV10 single point with density of states (12 atoms, 6×6×6 k-mesh, 13×13×13 k-mesh for the density of states): 28 s on 16 vCPUs (AMD EPYC)."]}}